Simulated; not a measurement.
{"molecule": "NiPr2", "what": "The cross section and rate for the ionisation of diisopropylaminyl radical by electrons, with its polarisability, in the gas", "formula": "C6H14N", "smiles": "CC(C)[N]C(C)C", "about": "Each species is calculated as one molecule in vacuum, in its lowest form found. Molecules are chosen to fill series, and some have never been made.", "method": {"structure": "The lowest form found of the neutral, a doublet, from starts that the learned potential OrbMol-v2 proposed. It was relaxed in ωB97X-D3(BJ), in PySCF.", "cross_section": "The binary-encounter-Bethe (BEB) model of Kim and Rudd (Phys. Rev. A 50, 3954), a formula with no fitted constant, on the binding and kinetic energies of Hartree–Fock orbitals from PySCF 2.15.1. Those are in def2-TZVP. The level with the largest share (86%) of the orbital that ωB97X-D3(BJ)'s ion lacks is moved to ωB97M-V's vertical ionisation energy, as is any that lies above that, and the others keep Hartree–Fock's energies, which are often too deep. The rates depend strongly on those levels, so they're rougher than the peak. It's the total over all the ions that a collision gives, but leaves out excitation followed by autoionisation. Orbitals of like energies are listed together.", "on_G₀W₀'s_levels": "The same sum, on ωB97X-D3(BJ)'s orbitals in that basis, with their binding energies from PySCF's G₀W₀ (density-fitted, by analytic continuation), and with no level moved. Each estimates a band of the photoelectron spectrum, without spin–orbit coupling, though beyond about 20 eV a real band often breaks up into satellites. Levels that DFT puts deeper than 40 eV only keep DFT's energies, and are marked so. A level's make-up is Löwdin's, in the free atoms' orbitals. Each spin has levels of its own, which only roughly stand for the ion's multiplets.", "dipole_and_polarisability": "ωB97M-V without its VV10 term, in PySCF, with all electrons in x2c-TZVPPall and diffuse functions. The polarisability is the electronic part alone, from the dipole in small static fields."}, "checks_against_measurements": ["On 13 measured peak cross sections of main-group molecules (etchants, CO2 and halides of Si, Ga, Ge and Sn), BEB on Hartree–Fock's levels is off by a mean of 1.54 Å² (20.6%), and it misses the limits that were set beforehand (20% in values, 50% in their differences, and 85% of those with the right sign). Its mean signed error is -9.8%, and its largest is 3.71 Å². Its differences between related molecules are 38% off, and 10 of the 11 that are clearly not zero have the right sign. On those 13, BEB on G₀W₀'s levels is off by 22.7%, and misses the limits too. On 7 more (alcohols, oxides of nitrogen and C2H2), which are too few to judge, the two are off by 12.5% and 20.6%, or 16.1% and 19.5% with a rough value for SiMe4.", "The rates, and the cross sections away from the peak, aren't checked.", "On 240 measured photoelectron bands up to 20 eV, of 50 small closed-shell molecules with no metal (matched in order), G₀W₀ is off by a mean of 0.24 eV (1.6%) and at most 1.0 eV, which passes the limit of 3% that was set beforehand. On 58 measured first bands of closed shells, many with heavy atoms, G₀W₀ is off by a mean of 0.15 eV (1.3%) and at most 0.5 eV, which passes the limit of 3% that was set beforehand. Radicals' aren't checked.", "On 16 measured polarisabilities (of hydrides, halides, three metallocenes and OsO4), ωB97M-V is off by a mean of 0.31 Å³ (3.6%), which passes the limit of 6% that was set beforehand, as do its trends. It had no case like this one, so this counts as unchecked."], "doubts": ["Some of these results are doubtful; see the notes after them."], "vertical_ionisation_energy_eV": {"ωB97M-V": 8.64, "PBE0-D3(BJ)": 8.7, "r²SCAN-D4": 8.55, "B2GP-PLYP-D3(BJ)": 8.75, "CCSD(T)": 8.81}, "Hartree–Fock_orbitals_[binding_eV,kinetic_eV,electrons]": [[10.5, 43.2, 1], [10.9, 47.4, 1, "moved to the ionisation energy"], [11.3, 42.6, 1], [12.5, 37.6, 2], [13.1, 32.7, 3], [13.5, 32.3, 3], [13.8, 31.8, 2], [14.6, 27.0, 4], [15.1, 28.5, 3], [15.4, 28.5, 2], [15.9, 26.7, 2], [16.8, 32.9, 1], [17.0, 27.6, 2], [17.7, 27.5, 1], [18.1, 28.9, 1], [20.2, 33.8, 1], [20.7, 33.8, 1], [21.7, 37.8, 2], [25.3, 34.9, 4], [25.7, 40.5, 1], [26.7, 40.6, 1], [28.9, 36.3, 2], [31.8, 41.8, 1], [33.6, 47.5, 1], [305.5, 435.9, 12], [423.1, 602.0, 2]], "BEB_cross_section_Å²": {"10 eV": 0.0988, "12 eV": 0.346, "15 eV": 1.45, "20 eV": 5.2, "30 eV": 11.1, "50 eV": 16.3, "70 eV": 17.5, "100 eV": 17.2, "200 eV": 13.7, "500 eV": 8.09, "1000 eV": 4.91}, "its_peak": {"eV": 78, "Å²": 17.6}, "BEB_rate_coefficient_for_Maxwellian_electrons_m³_per_s": {"kT = 2 eV": {"value": 2.7e-16, "with_the_methods'_highest_and_lowest_ionisation_energies": [2.6e-16, 2.8e-16]}, "kT = 3 eV": {"value": 2.4e-15, "with_the_methods'_highest_and_lowest_ionisation_energies": [2.4e-15, 2.5e-15]}, "kT = 5 eV": {"value": 1.8e-14, "with_the_methods'_highest_and_lowest_ionisation_energies": [1.8e-14, 1.8e-14]}, "kT = 10 eV": {"value": 1.1e-13, "with_the_methods'_highest_and_lowest_ionisation_energies": [1.1e-13, 1.1e-13]}}, "on_G₀W₀'s_levels": {"G₀W₀_levels_[binding_eV,kinetic_eV,electrons,make-up]": [[9.2, 50.2, 1, "67% N 2p, 22% C 2p"], [9.5, 44.8, 1, "62% N 2p"], [10.1, 44.9, 1, "59% N 2p"], [11.7, 38.4, 2, "64% C 2p, 24% H 1s"], [12.3, 33.6, 2, "70% C 2p, 28% H 1s"], [12.6, 33.0, 3, "53% C 2p, 37% H 1s"], [12.9, 32.1, 3, "57% C 2p, 34% H 1s"], [13.8, 27.6, 4, "59% C 2p, 38% H 1s"], [14.2, 29.6, 4, "62% C 2p, 30% H 1s"], [14.5, 28.3, 1, "67% C 2p, 26% H 1s"], [14.9, 27.6, 2, "65% C 2p, 28% H 1s"], [15.3, 31.1, 1, "60% C 2p"], [15.8, 28.2, 2, "67% C 2p, 22% H 1s"], [16.5, 28.2, 2, "60% C 2p, 20% H 1s"], [18.4, 33.8, 2, "42% C 2p, 28% H 1s"], [19.5, 39.0, 2, "34% C 2s, 29% H 1s"], [22.4, 35.8, 4, "48% C 2s, 33% H 1s"], [23.0, 41.6, 2, "38% C 2s, 23% H 1s"], [25.1, 37.2, 2, "61% C 2s, 20% H 1s"], [27.5, 43.3, 1, "41% C 2s, 30% N 2s"], [28.2, 46.4, 1, "37% N 2s, 34% C 2s"], [279.6, 435.5, 12, "99% C 1s", "DFT's"], [392.0, 601.4, 2, "100% N 1s", "DFT's"]], "BEB_cross_section_Å²": {"10 eV": 0.081, "12 eV": 0.454, "15 eV": 2.16, "20 eV": 6.59, "30 eV": 13.2, "50 eV": 18.6, "70 eV": 19.7, "100 eV": 19.2, "200 eV": 15.2, "500 eV": 8.86, "1000 eV": 5.35}, "its_peak": {"eV": 74, "Å²": 19.7}, "BEB_rate_coefficient_for_Maxwellian_electrons_m³_per_s": {"kT = 2 eV": 3.6e-16, "kT = 3 eV": 3.2e-15, "kT = 5 eV": 2.3e-14, "kT = 10 eV": 1.3e-13}, "agreement": "Its first level, at 9.16 eV, is 6% above ωB97M-V's vertical ionisation energy. Its peak is 12% above that on Hartree–Fock's levels, and its rate at kT = 3 eV is 32% above theirs."}, "in_ωB97M-V": {"dipole_moment_D": 1.52, "mean_polarisability_Å³": 12.9}, "atoms_in_ωB97X-D3(BJ)_Å": "C 0.000 0.000 0.000; C -0.711 1.343 -0.232; C 0.234 2.523 -0.011; N -1.822 1.428 0.695; C -3.059 0.888 0.168; C -3.886 0.291 1.306; C -3.813 2.027 -0.539; H 0.855 -0.103 -0.687; H 0.372 -0.057 1.035; H -0.681 -0.848 -0.169; H -1.073 1.358 -1.281; H -0.288 3.477 -0.181; H 1.095 2.471 -0.696; H 0.607 2.520 1.025; H -2.854 0.099 -0.585; H -3.335 -0.522 1.803; H -4.103 1.064 2.061; H -4.839 -0.113 0.930; H -3.219 2.448 -1.364; H -4.033 2.835 0.176; H -4.763 1.655 -0.954", "notes_on_the_results": {"doubts": ["In the reference determinant of CCSD(T), NiPr2⁺ at the neutral's structure is a mixture of spins (⟨S²⟩ is 0.46, against 0.00 for a pure singlet), which makes CCSD(T) less sure."]}, "run_times": ["ωB97X-D3(BJ) relaxations of a neutral species, with its vibrations, and its single points in four functionals and with spin–orbit coupling, and its ions at that structure, its Hartree–Fock orbitals and its dipole in small fields, in PySCF (21 atoms): 1,342 s on 8 vCPUs (AMD EPYC).", "ωB97X-D3(BJ) single points of a neutral and its cation, with the neutral's Hartree–Fock orbitals and G0W0 levels, in PySCF (21 atoms): 214 s on 8 vCPUs (Intel Xeon)."]}